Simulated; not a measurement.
{"formula": "SmPdCd", "space_group": "P-62m", "property": "electric field gradients and quadrupole couplings", "method": {"name": "r²SCAN", "program": "our DFT code", "known_error": "In our tests on 74 crystals, 83 quadrupole couplings of various elements lay typically 10% from the measured ones, and within 25% four times in five, though small ones can be far off."}, "notes": ["In our tests on five metals of lanthanides with 4f in the core, each relaxed in both codes, our DFT code's and VASP's gradients at atoms other than the lanthanide and Pt differed by up to a quarter, and small ones and their asymmetries by more.", "The remaining notes are on the crystal's structure and ground state.", "Sm is calculated as trivalent, with its 4f electrons held in the core, so their moment and levels are left out. Its PAW file is pslibrary's, regenerated with an added f projector that was set by agreement with VASP."], "caution": "Some of these results are doubtful; see the notes after them.", "structure": {"cell": {"a": 7.648, "c": 3.953}, "sites": [["Sm", "3f", 0.406, 0, 0], ["Pd", "1a", 0, 0, 0], ["Pd", "2d", "1/3", "2/3", 0.5], ["Cd", "3g", 0.7461, 0, 0.5]], "relaxed_in": "r²SCAN", "starting_structure": "a calculated one from the Materials Project"}, "values": {"sites": null}, "ground_state": {"method": "r²SCAN", "program": "our DFT code", "energy_above_hull_meV_per_atom": 0, "magnetic_order_without_4f_moments": "none"}, "notes_on_the_results": {"notes": ["The gradients are for atoms at rest. Vzz is the tensor's principal value of largest size, in 10²¹ V/m², and η its asymmetry. C_Q is the size of eQVzz/h, for ¹⁰⁵Pd, which has spin 5/2 and Q = +660 mb (Stone, IAEA, INDC(NDS)-0833, 2021). A site's number counts its element's sites in the structure's order. None is given as a value, since a gradient at Pd didn't settle.", "The gradient at Pd1 didn't settle, since its Vzz of about −0.21 changes by 0.11 on a coarser mesh of k-points.", "At Pd2, Vzz = +11.4 along c and η = 0, so ¹⁰⁵Pd has C_Q = 182 MHz and its highest NQR line at 54.7 MHz.", "By Löwdin's projections, Pd2's d orbitals hold 9.38 electrons, and dxy + dx²−y² − (dxz + dyz)/2 − dz² is +0.03, with z along the axis of Vzz. These counts move charge from anions to cations, so they compare only between sites with like neighbours, and to about 0.03 electron. A positive imbalance makes Vzz more positive, but uneven p orbitals, which aren't counted, often outweigh it.", "Vzz at other sites: Sm −0.81, Cd −1.65. Vzz at Sm is unsure, since the 4f electrons are frozen as a round shell, which leaves out their own gradient.", "At another element's site that isn't called unsure, a coarser mesh of k-points may change the gradient by up to a quarter, or by 0.04 × 10²¹ V/m² where it is small."]}, "run_times": {"this_property": ["Our DFT code, r²SCAN single point with electric field gradients (9 atoms, 2,541 k-points): 35 s on 16 vCPUs (AMD EPYC).", "Our DFT code, r²SCAN single point with electric field gradients (9 atoms, 1,296 k-points): 64 s on 4 vCPUs (AMD EPYC).", "Our DFT code, r²SCAN single point (9 atoms, 637 k-points): 53 s on 4 vCPUs (AMD EPYC).", "Together these used 17 vCPU-minutes."]}}